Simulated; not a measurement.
{"formula": "La2Rh2Zn3", "space_group": "C2/m", "property": "orbital make-up of the electronic states", "method": {"name": "r²SCAN, with Löwdin's projections of the states", "program": "our DFT code", "known_error": "In our tests on 61 crystals, our DFT code and VASP agreed within 0.05 eV on a centre and 1 point on a share nine times in ten, but another choice of orbitals often changes a share by 10 to 60% of itself, and typically moves a centre by 0.1 eV, or by 0.3 for an early metal's d and 0.7 for a metal's p."}, "notes": ["Our DFT code projects the states on free atoms' orbitals, made orthogonal by Löwdin's method, and our own script averages over energy, so counts and shares are approximate.", "A shell's centre is the mean energy of the middle 80% of its filled states, over all its element's atoms, and its marks are the means around their 10% and 90% points. Its count includes its share of the bonds, so a formally empty shell has one too.", "In our tests against measurement (in arXiv:1505.05245 and arXiv:2007.11150), r²SCAN put the d states of Zn and Cd 1.6 to 3.2 eV too high.", "Energies are from the Fermi level, and states are counted down to −12 eV, or −17 for La 5d and Zn 3d. A shell may have gaps between its marks, so its centre is a mean and needn't be a level. Weight in a distant band can pull a mark far out, and the centre too.", "Densities of states are of both spins, and are converged to about 5%, except beside narrow peaks and in dips. Those at the Fermi level are averaged over about 0.1 eV, so beside a steep edge they take in its tail.", "The rest of the states lies in shells that aren't named, such as most elements' outer s, or in no orbital, as between the atoms. Most metals' empty p shells aren't projected on, so their neighbours' counts and shares take in part of that weight.", "The d shell of La is wide enough to take in part of the neighbours' states, so its weight in the filled states and at the Fermi level can be too high.", "The f shell of La is empty in the free atom, so its count is mixed in from other states, and its weight in the filled states and at the Fermi level depends much on the projection."], "structure": {"cell": {"a": 9.937, "b": 4.081, "c": 7.572, "beta": 113.38}, "sites": [["La", "4i", 0.3608, 0, 0.2403], ["Rh", "4i", 0.3729, 0, 0.8019], ["Zn", "2a", 0, 0, 0], ["Zn", "4i", 0.1487, 0, 0.4449]], "relaxed_in": "r²SCAN", "starting_structure": "a calculated one from the Alexandria database"}, "values": {"filled_shells": {"La 5d": {"electrons_per_atom": 2.5, "centre_eV": -2.42, "lower_mark_eV": -5.5, "upper_mark_eV": -0.5}, "La 4f": {"electrons_per_atom": 0.2, "centre_eV": -1.77, "lower_mark_eV": -4.0, "upper_mark_eV": -0.3}, "Rh 4d": {"electrons_per_atom": 8.5, "centre_eV": -2.39, "lower_mark_eV": -3.8, "upper_mark_eV": -1.3}, "Zn 3d": {"electrons_per_atom": 9.9, "centre_eV": -7.25, "lower_mark_eV": -7.5, "upper_mark_eV": -7.0}}, "states_at_the_fermi_level_per_eV_per_atom": 0.47, "mean_states_per_eV_per_atom_in_ranges_from_the_fermi_level": {"−1.5 to 0 eV": 0.55, "−0.3 to 0 eV": 0.46, "0 to 0.3 eV": 0.43, "0 to 1.5 eV": 0.59}, "shares_at_the_fermi_level_percent": {"La 5d": 38, "Rh 4d": 21, "La 4f": 5, "Zn 3d": 1, "the rest": 36}, "states_at_the_fermi_level_per_eV_per_atom_of_its_element": {"La 5d": 0.62, "La 4f": 0.078, "Rh 4d": 0.34, "Zn 3d": 0.009}}, "ground_state": {"method": "r²SCAN", "program": "our DFT code", "energy_above_hull_meV_per_atom": 26, "magnetic_order": "none"}, "notes_on_the_results": {"notes": ["Within 1.5 eV of the Fermi level the density of states, per eV and atom and averaged over about 0.1 eV, is highest (0.84) at −0.95 eV. Within 1.5 eV of the Fermi level it is lowest (0.35) at −0.40 eV."]}, "run_times": {"this_property": ["Our DFT code, r²SCAN single point with density of states (7 atoms, 10×10×10 k-mesh, 18×18×18 k-mesh for the density of states): 72 s on 16 vCPUs (AMD EPYC)."]}}